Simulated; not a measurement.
{"material": "amorphous Sn₂₉In₂₈Zn₂₅Ga₁₈ oxide", "nominal_atomic_percent": {"Ga": 7.14, "In": 11.11, "O": 60.32, "Sn": 11.51, "Zn": 9.92}, "how_its_cells_were_made": "The learned potential PET-MAD-S 1.6 cooled 6 melts of about 99 atoms (starting temperature 3500 to 4100 K) at 78 to 90 K/ps, with its pressure corrected to DFT's, to 45% of their starting temperature, and then to 300 K in a few ps. VASP, in r²SCAN+rVV10 without spin, then relaxed each glass's atoms and volume at 0 K. Springs kept the hot anions from pairing. So fast a quench leaves more disorder than a real glass has, and the composition may really crystallise or unmix.", "cell": "Number 4 of 6. One cell's values scatter about the glass's.", "atoms_in_the_cell": {"Ga": 7, "In": 11, "O": 61, "Sn": 12, "Zn": 10}, "structure": {"method": "A learned potential's quench, last relaxed in r²SCAN+rVV10 by our DFT code.", "cubic_cell_side_angstrom": 10.773, "positions_angstrom": {"Ga": [[4.32, 1.69, 6.22], [8.9, 7.66, 10.54], [2.79, 5.96, 2.76], [8.18, 5.97, 2.32], [7.31, 9.18, 6.75], [9.95, 6.89, 7.57], [6.1, 7.66, 8.8]], "In": [[3.07, 9.47, 1.12], [2.83, 6.47, 9.81], [7.53, 1.14, 6.75], [0.92, 0.8, 6.92], [1.54, 1.34, 0.33], [6.57, 10.14, 0.41], [9.46, 0.02, 9.21], [2.31, 10.43, 4.1], [9.07, 0.16, 2.37], [7.31, 4.77, 9.37], [4.09, 10.26, 8.41]], "O": [[6.55, 6.14, 7.74], [9.15, 6.29, 9.32], [8.83, 6.24, 4.13], [9.01, 3.66, 8.93], [0.24, 3.64, 4.36], [8.4, 7.72, 6.97], [8.67, 2.09, 3.32], [2.3, 10.41, 10.09], [2.95, 2.47, 9.57], [0.22, 9.93, 7.96], [6.92, 2.75, 10.43], [1.02, 3.05, 6.94], [9.65, 1.41, 7.31], [6.81, 5.51, 0.5], [5.01, 0.31, 10.18], [7.24, 8.34, 10.13], [4.47, 3.16, 0.81], [4.99, 8.86, 1.03], [1.68, 9.19, 2.57], [1.86, 7.87, 0.18], [7.07, 10.28, 2.51], [9.43, 5.33, 6.62], [6.23, 4.78, 5.44], [5.37, 1.36, 7.79], [8.39, 0.43, 0.3], [1.75, 3.06, 1.73], [4.47, 10.02, 4.19], [4.26, 7.07, 3.07], [3.09, 0.7, 1.91], [1.03, 6.27, 2.91], [4.15, 6.67, 6.09], [7.25, 4.45, 2.82], [8.1, 3.04, 6.0], [4.88, 6.93, 9.89], [0.53, 0.1, 5.04], [1.37, 4.84, 10.04], [6.0, 1.57, 5.29], [5.6, 8.93, 7.55], [7.7, 10.41, 8.19], [10.68, 1.6, 9.88], [3.02, 0.51, 6.9], [5.65, 2.3, 2.93], [9.62, 3.83, 1.09], [3.06, 5.47, 8.01], [10.1, 9.03, 10.33], [5.44, 4.01, 8.66], [3.28, 4.32, 3.57], [0.09, 7.68, 5.96], [3.76, 3.47, 6.36], [2.66, 8.57, 5.29], [0.83, 7.05, 8.37], [2.96, 1.84, 4.5], [1.59, 5.56, 5.68], [6.97, 7.36, 2.29], [9.56, 9.04, 3.22], [6.56, 7.92, 5.12], [8.09, 10.2, 5.43], [3.57, 5.77, 1.04], [2.89, 8.46, 8.26], [9.55, 6.7, 1.23], [0.12, 1.05, 2.02]], "Sn": [[4.84, 5.05, 7.05], [2.1, 3.71, 5.16], [4.55, 8.1, 4.75], [1.14, 8.88, 9.37], [5.38, 6.89, 1.16], [2.14, 7.22, 6.68], [7.64, 6.21, 5.78], [9.74, 3.4, 7.11], [7.07, 3.12, 4.26], [10.5, 2.91, 2.61], [3.63, 2.5, 2.61], [5.03, 2.28, 9.67]], "Zn": [[10.77, 6.12, 4.6], [8.95, 2.41, 10.58], [0.23, 7.95, 2.26], [10.36, 5.18, 10.64], [5.85, 0.41, 3.63], [2.06, 3.8, 8.45], [10.1, 9.35, 5.16], [6.36, 3.62, 1.32], [2.76, 4.02, 0.33], [7.64, 8.67, 3.58]]}}, "density": {"method": "The volume that VASP's r²SCAN+rVV10 gave after the learned potential's quench.", "known_error": "It was 4% from the measured density (root mean square) in 45 oxide glasses and dense films.", "g_per_cm3": 6.38}, "thermal_conductivity": {"method": "Calculated by the harmonic theory of Allen and Feldman, in r²SCAN+rVV10 without spin, by our plane-wave PAW DFT code. That relaxed the cell's atoms again at its volume, to 0.003 eV/Å, and found its force constants by perturbation theory, at 500 eV and Γ. They were interpolated to 4×4×4 wavevectors, with the long-ranged forces of the Born charges. A mode's diffusivity sums its couplings to the others by the heat flux, and we gave that sum's delta function a Gaussian's standard deviation of 1 meV, which is four spacings of the lower half of the modes. The modes have Bose–Einstein statistics, and the structure is frozen at every temperature. Anharmonicity, the long free paths of sound waves, any electrons' heat and a film's interfaces are left out.", "known_error": "It usually reads low, and it failed its check on films. For about 55 bulk oxide glasses at room temperature, it gave a median 0.8 of the measured value, and 0.65 to 1.1 for eight in ten. About a quarter of those were measured as diffusivities, which we multiplied by our own heat capacities. For 19 oxide and nitride films the median was 0.8 too, but that range was 0.5 to 1.6, and it predicted the changes between one laboratory's films no better than assuming none. In–Zn and In–Ga–Zn oxides read 0.45 to 0.75, and no oxide of Hf or Zr could be checked. Other temperatures are nearly unchecked, and the cold values can be much lower still, as Si₃N₄'s was at 100 K.", "at_300_k_w_per_m_k": 0.831, "along_x_y_and_z_at_300_k_w_per_m_k": [0.845, 0.842, 0.805], "by_temperature_w_per_m_k": {"100 K": 0.46, "150 K": 0.61, "200 K": 0.712, "250 K": 0.782, "300 K": 0.831, "400 K": 0.889, "500 K": 0.921, "600 K": 0.939}}, "dielectric_response": {"method": "Perturbation theory in r²SCAN+rVV10 by our DFT code, on a shifted 2×2×2 mesh, with the ions' part from the harmonic modes at Γ. One soft mode can dominate that part in a cell.", "known_error": "These weren't themselves checked against measurements. In 356 oxide cells both constants were a median 2% above those of a method in VASP, whose static constant erred by about 25% against measured oxides. That one was 1.6 to 1.8 times too high for five of nine films with much La or Zr, and only 0.4 to 0.6 of the four highest measured constants, those of Nb₂O₅, SrTa₂O₆, LaLuO₃ and a bismuth borate.", "electronic_dielectric_constant": 4.31, "static_dielectric_constant": 14.6, "mean_born_charges_e": {"Ga": 2.98, "In": 3.26, "O": -2.09, "Sn": 4.07, "Zn": 2.21}}, "run_times": ["r²SCAN+rVV10 relaxation, perturbation theory with a field and Allen–Feldman sums in our DFT code (101 atoms): 616 s on 16 vCPUs (AMD EPYC)."]}